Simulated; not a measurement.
{"fragment": "SiH3CH3", "formula": "SiCH6", "covered_by": "CH3CH(CH3)O*, 6 in the cell, or 4.4 a nm²", "face": "C54-TiSi₂(111)", "about": "Part of a network of reactions for the thermal atomic layer deposition of TiSi2 on itself. The slab was cut from the crystal at rev-vdW-DF2's lattice (a = 4.805, b = 8.267, c = 8.541 Å), and is 6.9 Å thick, with its lowest 42% of atoms held and Si outermost. In rev-vdW-DF2 it had the lowest surface energy of 26 endings of 9 low-index faces that aren't polar, each in its smallest cell, at chemical potentials midway between those of the film's equilibria with its two neighbouring solids. In rev-vdW-DF2's tests of this slab with Cl, CO and an adatom, a finer k-mesh than the energies' moved an energy of adsorption by up to 0.01 eV (1.1%), a wider cell (where the site was the same) by 0.006 eV (0.5%), and more held layers by 0.04 eV (3.5%), where the percentages are of those energies' mean size. The film is taken to be this form of the crystal, though it may grow in another, or be amorphous.", "method": "Plane-wave PAW DFT in our DFT code. rev-vdW-DF2 made the structures and vibrations, from starts that learned potentials proposed, and r²SCAN+rVV10, optB88-vdW and RPBE are single points on those structures. optB88-vdW is close kin to rev-vdW-DF2, so their agreement shows little. RPBE has no dispersion, so it binds large fragments too weakly, to the slab and to each other. A star marks what is adsorbed. Energies are electronic, with no zero-point energy unless they say so. PET-MAD ran with D3 dispersion. The slab is Ti24Si48, with its lowest 30 atoms held, in a cell of 1.36 nm² by 27.5 Å, with a dipole correction. Its k-mesh is 2×2 shifted for structures and 3×3 for energies, which are extrapolated from a Gaussian smearing of 0.2 eV. Each energy had a search for lower electronic states. rev-vdW-DF2's also tested for a magnet, and the other methods have spin only where it found one. In a bond or a structure the slab's atoms are marked (s) and the layer's (l), and z is from the slab's highest atom under the layer alone. Atoms count as bonded within 1.22 times the sum of their covalent radii plus 0.1 Å, and hollows of different stacking aren't told apart. Wavenumbers are with the slab held still, so by the reduced mass the stretch of a bond to one of its atoms is too low, by up to about half where that atom is much the lighter. The layer is held still too, so the stretch of a heavy atom's bond to one of its light atoms can be several times too low. The layer's copies are spectators, and whatever the equation names is added to them. Every structure has that same count, which stay whole on the slab but are arranged anew, and its energy is taken against the layer alone, as its own search arranged it, which needn't be the lowest way. What is added can squeeze the spectators into the rest of a small cell, which can cost more than on a wide face at this coverage. Only a metal atom that is added, bare or in a complex, may bond to spectators, and not if one of its ligands is their like. Any other bond to one counts as another species, and so as another step. Whether such a layer would form, or last at a process's temperature, isn't tested here.", "the_layer_alone_in_rev-vdW-DF2": {"copies_by_their_bonds": {"O to 1 Si": 3, "O to 1 Si and 1 Ti": 3}, "it_rebuilds_the_face": "It moves atoms of the slab by up to about 1.1 Å."}, "known_errors": ["Against 9 binding energies of H, O and small molecules on Ru, Rh and Ir, derived from measurements, the mean absolute error was 0.33 eV (29% of the mean size) in rev-vdW-DF2, 0.49 (43%) in r²SCAN+rVV10, 0.33 (29%) in optB88-vdW and 0.29 (25%) in RPBE. In rev-vdW-DF2, all of them were too strong. RPBE's error is mostly that of NH₃ and two alkanes, which it binds too weakly or not at all. In rev-vdW-DF2, 7 differences between them of over 0.2 eV (0.61 on average) were 25% off, and 100% had the right sign. So rev-vdW-DF2 missed our pass mark (0.2 eV and 25%, with differences under 50% off and 85% right in sign). Trends between faces are barely tested. No measured case had a halogen, a precursor or a large ligand, or was on Mo or a compound.", "That check is of clean faces. Among spectators only two values were checked, water's binding among O on Ru and CO's barrier to burning among O on Rh (with 0.44 of a layer, against the measured 0.5), and the mean absolute error was 0.18 eV (20% of the mean size) in rev-vdW-DF2, 0.33 (37%) in r²SCAN+rVV10, 0.18 (21%) in optB88-vdW and 0.27 (30%) in RPBE. These are too few for a pass.", "A lower arrangement may exist. A fragment that is no step's reactant has seldom had such a start.", "Of 161 random states and tops on covered faces, a search twice as long from another seed found one lower by over 0.1 eV for 29 (18%), by 1.12 eV at most, and only a higher one for 25. It found one for 1 of the 2 that had none.", "In 14 random cases with no spin in the narrower cells, VASP's r²SCAN+rVV10 gave the saddles' heights over their two ends within 0.008 eV of this program's on average (1.0% of their mean size), and 0.04 eV at worst."], "search": "The learned potential PET-MAD relaxed 112 starts, and then 96 changes to the lowest. The starts brought the free molecule down onto the layer or into a hole in it, or took its poses from the clean face, so a lower form may lie behind a barrier. Some were set aside, as one of the slab's atoms left its site (9 starts); a spectator broke up (1 start); it broke up (1 start); it bonded to a spectator (1 start). Another learned potential relaxed the lowest again. DFT relaxed 6 of the proposed structures.", "reaction": "SiH3CH3(g) → SiH3CH3*", "its_energy_eV": {"covered": {"rev-vdW-DF2": -0.2, "r²SCAN+rVV10": -0.19, "optB88-vdW": -0.29, "RPBE": 0.11, "range": "0.40 eV, 203% of their mean size (0.10 eV without RPBE)", "signs": "differ, but only by RPBE's"}, "clean": {"rev-vdW-DF2": -0.43, "r²SCAN+rVV10": -0.45, "optB88-vdW": -0.43, "RPBE": 0.19}}, "rise_from_the_clean_face_eV": {"rev-vdW-DF2": 0.23, "r²SCAN+rVV10": 0.26, "optB88-vdW": 0.14, "RPBE": -0.08, "range": "0.34 eV, 192% of their mean size (0.12 eV without RPBE)", "signs": "differ, but only by RPBE's"}, "in_rev-vdW-DF2": {"bonded": "it lies clear of the slab", "bonded_on_the_clean_face": "Si to 1 Ti; H to 1 Ti", "bonds_to_the_slab_Å": "none, and the nearest contact is 5.87 Å", "own_bonds_Å": {"C1–H2": 1.1, "C1–H3": 1.1, "C1–H4": 1.1, "C1–Si5": 1.88, "Si5–H6": 1.49, "Si5–H7": 1.49, "Si5–H8": 1.5}, "bader_charge_e": 0.0, "bader_charges_e": {"C1": -0.71, "H2": 0.01, "H3": 0.02, "H4": 0.01, "Si5": 2.67, "H6": -0.67, "H7": -0.66, "H8": -0.67}, "work_function_eV": {"the_layer_alone": 3.22, "with_it": 3.23}, "wavenumbers_cm-1": "29 37 48 56 68 89 207 507 510 684 858 859 913 929 931 1243 1411 1413 2149 2156 2160 2952 3026 3031", "to_the_nearest_spectators_Å": ["H4–H(l) 2.32", "H4–H(l) 2.49", "H7–H(l) 2.49"], "structure_Å": "C1 0.00 0.00 5.76; H2 -1.07 0.12 5.97; H3 0.39 -0.79 6.42; H4 0.11 -0.34 4.72; Si5 0.92 1.61 6.03; H6 0.79 2.07 7.44; H7 0.38 2.68 5.14; H8 2.38 1.45 5.72; H(l) 0.81 -1.96 3.21; H(l) -1.08 0.37 2.65; H(l) -0.71 4.13 3.43"}, "notes": ["SiH3CH3* is bound differently on the clean face (Si to 1 Ti; H to 1 Ti), so the two faces' values are of unlike states."], "doubts": ["Some of these results are doubtful; see the notes after them."], "notes_on_the_results": {"doubts": ["SiH3CH3*, with the layer, moves an atom of the slab by about 1.1 Å, so it doesn't simply lie on the face as that was cut.", "In rev-vdW-DF2 1 of 6 starts of SiH3CH3* didn't stay as they were. The lowest of those became SiH2CH3* + H*, 1.46 eV above the given state, which may be short-lived."]}, "run_times": ["a search for a fragment's layers with the learned potential PET-MAD (204 atoms): 7,792 s on 16 vCPUs (AMD EPYC).", "anneals by molecular dynamics, and relaxations with a learned potential, and not DFT (138 atoms): 134 s on one shared H100.", "relaxations with a learned potential, and not DFT, 2 runs (138 to 146 atoms): 3 to 4 s each on one shared H100.", "rev-vdW-DF2 relaxation of a slab in our DFT code, 11 runs (138 to 146 atoms): 128 to 558 s each on 16 vCPUs (AMD EPYC, Intel Xeon).", "rev-vdW-DF2 single point on a slab in our DFT code, with a search for lower electronic states, 8 runs (138 to 146 atoms): 39 to 688 s each on 16 vCPUs (AMD EPYC, Intel Xeon).", "a search for a fragment's poses with the learned potential PET-MAD (80 atoms): 201 s on 16 vCPUs (AMD EPYC).", "a search for a fragment's poses among spectators with the learned potential PET-MAD (146 atoms): 4,312 s on 16 vCPUs (AMD EPYC).", "r²SCAN+rVV10 single point on a slab in our DFT code, with a search for lower electronic states, 5 runs (138 to 146 atoms): 127 to 489 s each on 16 vCPUs (AMD EPYC, Intel Xeon).", "optB88-vdW single point on a slab in our DFT code, with a search for lower electronic states, 5 runs (138 to 146 atoms): 62 to 116 s each on 16 vCPUs (AMD EPYC, Intel Xeon).", "RPBE single point on a slab in our DFT code, with a search for lower electronic states, 5 runs (138 to 146 atoms): 38 to 75 s each on 16 vCPUs (AMD EPYC, Intel Xeon).", "rev-vdW-DF2 force constants of an adsorbate by finite differences in our DFT code, 2 runs (146 atoms): 418 to 507 s each on 16 vCPUs (AMD EPYC, Intel Xeon).", "rev-vdW-DF2 relaxation with a molecule's height held in our DFT code, with the learned potential PET-MAD choosing the steps, 2 runs (146 atoms): 368 to 494 s each on 16 vCPUs (Intel Xeon)."]}